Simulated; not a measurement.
{"formula": "La2MgFe2", "space_group": "Cmmm", "property": "electric field gradients and quadrupole couplings", "method": {"name": "r²SCAN", "program": "dft", "known_error": "In our tests on 74 crystals, none a known magnet or with a U, 83 quadrupole couplings lay typically 10% from the measured ones, but small ones can be far off, and in four salts with nearly degenerate d orbitals Fe's Mössbauer splittings were mostly 1.6 to 3 times too large."}, "notes": ["The gradients are for atoms at rest. Vzz is the tensor's principal value of largest size. A coupling is the size of eQVzz/h, for the isotope's tabulated quadrupole moment Q (Stone, IAEA, INDC(NDS)-0833, 2021).", "The gradients are those of the magnetic state, whose order, uneven filling of the orbitals or slight distortion can give a site a gradient or an asymmetry that the structure's symmetry forbids. Where it makes a site's atoms differ, the largest is given. An NQR line leaves out the hyperfine field of that order, which would split it.", "The remaining notes are on the crystal's structure and ground state.", "r²SCAN puts the magnetic metals Cr, Fe and Co too low in energy beside many of their compounds, so one that has been made can seem unstable, most of all where that element is among its competing phases.", "r²SCAN can give a metal moments that are too large, or that the real one lacks, and can choose the wrong order."], "caution": "Some of these results are doubtful; see the notes after them.", "structure": {"cell": {"a": 4.322, "b": 14.866, "c": 3.93}, "sites": [["La", "4i", 0, 0.1372, 0], ["Mg", "2c", 0.5, 0, 0.5], ["Fe", "4j", 0, 0.292, 0.5]], "relaxed_in": "r²SCAN", "starting_structure": "a guess, made by putting other elements into a known structure and scaling its cell"}, "values": {"sites": {"La": {"Vzz_1e21_V_per_m2": 4.37, "asymmetry": 0.77, "Vzz_axis": "along b", "isotope": "139La", "quadrupole_coupling_size_MHz": 21.8, "highest_NQR_line_MHz": 4.37}, "Mg": {"Vzz_1e21_V_per_m2": -1.59, "asymmetry": 0.0, "isotope": "25Mg", "quadrupole_coupling_size_MHz": 7.65, "highest_NQR_line_MHz": 2.29}, "Fe": {"Vzz_1e21_V_per_m2": 7.84, "asymmetry": 0.47}}}, "ground_state": {"method": "r²SCAN", "program": "dft", "energy_above_hull_meV_per_atom": 194, "magnetic_order": "ferromagnetic"}, "notes_on_the_results": {"notes": ["At Mg and Fe, a coarser mesh of k-points may change the gradient by up to a quarter, or by 0.04 × 10²¹ V/m² where it is small."]}, "run_times": {"this_property": ["r²SCAN single point with electric field gradients, 2 runs (5 atoms, spin-polarised): 27 s (1,500 k-points) and 70 s (3,234 k-points) on 16 vCPUs (AMD EPYC)."]}}